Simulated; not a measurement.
{"series": "addition to dangling bonds, as the site changes (reaction: C₂H₄(g) → C₂H₄*; crystal: Ge; face: (001)-2×1; cover of the other sites: none)", "what_changes": "the site", "about": "These values are gathered from the members' own records, and the series may have further members that aren't given here. A pair of members is compared in the methods that have both. The methods disagree on it if two put it in opposite orders, each by more than any stated margin, and it's otherwise too close to tell if one is within that margin. Signs are counted likewise. A percentage is null where the mean size is within the margin. Agreement between methods doesn't show that they're right.", "quantities": [{"quantity": "the barrier from the lowest earlier minimum on the surface to the saddle, in eV", "methods_and_checks": ["Plane-wave PAW DFT on slabs in the DFT code, with no zero-point terms. A learned potential proposed the structures, r²SCAN+rVV10 converged them, and any other method is a single point on those. This sort of step missed our check against measurements. Against the measured activation energy of acetylene's sticking on Si(001), with zero-point terms added and the lowest of our mechanisms, r²SCAN+rVV10 was 0.50 eV too low (311% of its size). On the same structures the error was 0.48 eV (302%) in HSE06-D3(BJ), 0.41 eV (255%) in rev-vdW-DF2, 0.01 eV (6%) in RPBE. An apparent activation energy of sticking is only a rough measure of the saddle's energy from the gas. RPBE has no dispersion term, so can put a state that dispersion binds, as it does a large adsorbed molecule, far too high. The methods' agreement is therefore also counted without it."], "members": [{"member": "at neighbouring atoms of two dimers in one row (bare Ge and bare Ge)", "r²SCAN+rVV10": 0.36, "HSE06-D3(BJ)": 0.43, "rev-vdW-DF2": 0.32, "RPBE": 0.26}, {"member": "at the two atoms of one dimer (bare Ge and bare Ge)", "r²SCAN+rVV10": 0.31, "HSE06-D3(BJ)": 0.37, "rev-vdW-DF2": 0.32, "RPBE": 0.27}], "agreement": {"margin": 0.03, "all methods but RPBE": {"on_each_member's_sign": {"agree": 2, "disagree": 0}, "on_each_pair's_order": {"agree": 0, "disagree": 0, "too_close_to_tell": 1}}, "all methods": {"on_each_member's_sign": {"agree": 2, "disagree": 0}, "on_each_pair's_order": {"agree": 0, "disagree": 0, "too_close_to_tell": 1}}, "HSE06-D3(BJ) against r²SCAN+rVV10": {"on_each_member's_sign": {"agree": 2, "disagree": 0}, "on_each_pair's_order": {"agree": 1, "disagree": 0}, "mean_difference": 0.065, "mean_absolute_difference_as_percent_of_the_mean_size": 19.4, "mean_absolute_difference_in_changes_between_members_as_percent_of_their_mean_size": 20.0}, "rev-vdW-DF2 against r²SCAN+rVV10": {"on_each_member's_sign": {"agree": 2, "disagree": 0}, "on_each_pair's_order": {"agree": 0, "disagree": 0, "too_close_to_tell": 1}, "mean_difference": -0.015, "mean_absolute_difference_as_percent_of_the_mean_size": 7.5, "mean_absolute_difference_in_changes_between_members_as_percent_of_their_mean_size": 100.0}, "RPBE against r²SCAN+rVV10": {"on_each_member's_sign": {"agree": 2, "disagree": 0}, "on_each_pair's_order": {"agree": 0, "disagree": 0, "too_close_to_tell": 1}, "mean_difference": -0.07, "mean_absolute_difference_as_percent_of_the_mean_size": 20.9, "mean_absolute_difference_in_changes_between_members_as_percent_of_their_mean_size": 120.0}}}, {"quantity": "the largest rise on the whole way from the reactants to the products, any desorption included, in eV", "methods_and_checks": ["Plane-wave PAW DFT on slabs in the DFT code, with no zero-point terms. A learned potential proposed the structures, r²SCAN+rVV10 converged them, and any other method is a single point on those. This sort of step missed our check against measurements. Against the measured activation energy of acetylene's sticking on Si(001), with zero-point terms added and the lowest of our mechanisms, r²SCAN+rVV10 was 0.50 eV too low (311% of its size). On the same structures the error was 0.48 eV (302%) in HSE06-D3(BJ), 0.41 eV (255%) in rev-vdW-DF2, 0.01 eV (6%) in RPBE. An apparent activation energy of sticking is only a rough measure of the saddle's energy from the gas. RPBE has no dispersion term, so can put a state that dispersion binds, as it does a large adsorbed molecule, far too high. The methods' agreement is therefore also counted without it."], "members": [{"member": "at neighbouring atoms of two dimers in one row (bare Ge and bare Ge)", "r²SCAN+rVV10": 0.36, "HSE06-D3(BJ)": 0.43, "rev-vdW-DF2": 0.32, "RPBE": 0.26}, {"member": "at the two atoms of one dimer (bare Ge and bare Ge)", "r²SCAN+rVV10": 0.31, "HSE06-D3(BJ)": 0.37, "rev-vdW-DF2": 0.32, "RPBE": 0.27}], "agreement": {"margin": 0.03, "all methods but RPBE": {"on_each_member's_sign": {"agree": 2, "disagree": 0}, "on_each_pair's_order": {"agree": 0, "disagree": 0, "too_close_to_tell": 1}}, "all methods": {"on_each_member's_sign": {"agree": 2, "disagree": 0}, "on_each_pair's_order": {"agree": 0, "disagree": 0, "too_close_to_tell": 1}}, "HSE06-D3(BJ) against r²SCAN+rVV10": {"on_each_member's_sign": {"agree": 2, "disagree": 0}, "on_each_pair's_order": {"agree": 1, "disagree": 0}, "mean_difference": 0.065, "mean_absolute_difference_as_percent_of_the_mean_size": 19.4, "mean_absolute_difference_in_changes_between_members_as_percent_of_their_mean_size": 20.0}, "rev-vdW-DF2 against r²SCAN+rVV10": {"on_each_member's_sign": {"agree": 2, "disagree": 0}, "on_each_pair's_order": {"agree": 0, "disagree": 0, "too_close_to_tell": 1}, "mean_difference": -0.015, "mean_absolute_difference_as_percent_of_the_mean_size": 7.5, "mean_absolute_difference_in_changes_between_members_as_percent_of_their_mean_size": 100.0}, "RPBE against r²SCAN+rVV10": {"on_each_member's_sign": {"agree": 2, "disagree": 0}, "on_each_pair's_order": {"agree": 0, "disagree": 0, "too_close_to_tell": 1}, "mean_difference": -0.07, "mean_absolute_difference_as_percent_of_the_mean_size": 20.9, "mean_absolute_difference_in_changes_between_members_as_percent_of_their_mean_size": 120.0}}}, {"quantity": "the saddle's energy from the gas, in eV", "methods_and_checks": ["Plane-wave PAW DFT on slabs in the DFT code, with no zero-point terms. A learned potential proposed the structures, r²SCAN+rVV10 converged them, and any other method is a single point on those. This sort of step missed our check against measurements. Against the measured activation energy of acetylene's sticking on Si(001), with zero-point terms added and the lowest of our mechanisms, r²SCAN+rVV10 was 0.50 eV too low (311% of its size). On the same structures the error was 0.48 eV (302%) in HSE06-D3(BJ), 0.41 eV (255%) in rev-vdW-DF2, 0.01 eV (6%) in RPBE. An apparent activation energy of sticking is only a rough measure of the saddle's energy from the gas. RPBE has no dispersion term, so can put a state that dispersion binds, as it does a large adsorbed molecule, far too high. The methods' agreement is therefore also counted without it."], "members": [{"member": "at neighbouring atoms of two dimers in one row (bare Ge and bare Ge)", "r²SCAN+rVV10": -0.38, "HSE06-D3(BJ)": -0.3, "rev-vdW-DF2": -0.25, "RPBE": 0.2}, {"member": "at the two atoms of one dimer (bare Ge and bare Ge)", "r²SCAN+rVV10": -0.44, "HSE06-D3(BJ)": -0.37, "rev-vdW-DF2": -0.26, "RPBE": 0.21}], "agreement": {"margin": 0.03, "all methods but RPBE": {"on_each_member's_sign": {"agree": 2, "disagree": 0}, "on_each_pair's_order": {"agree": 0, "disagree": 0, "too_close_to_tell": 1}}, "all methods": {"on_each_member's_sign": {"agree": 0, "disagree": 2}, "on_each_pair's_order": {"agree": 0, "disagree": 0, "too_close_to_tell": 1}}, "HSE06-D3(BJ) against r²SCAN+rVV10": {"on_each_member's_sign": {"agree": 2, "disagree": 0}, "on_each_pair's_order": {"agree": 1, "disagree": 0}, "mean_difference": 0.075, "mean_absolute_difference_as_percent_of_the_mean_size": 18.3, "mean_absolute_difference_in_changes_between_members_as_percent_of_their_mean_size": 16.7}, "rev-vdW-DF2 against r²SCAN+rVV10": {"on_each_member's_sign": {"agree": 2, "disagree": 0}, "on_each_pair's_order": {"agree": 0, "disagree": 0, "too_close_to_tell": 1}, "mean_difference": 0.155, "mean_absolute_difference_as_percent_of_the_mean_size": 37.8, "mean_absolute_difference_in_changes_between_members_as_percent_of_their_mean_size": 83.3}, "RPBE against r²SCAN+rVV10": {"on_each_member's_sign": {"agree": 0, "disagree": 2}, "on_each_pair's_order": {"agree": 0, "disagree": 0, "too_close_to_tell": 1}, "mean_difference": 0.615, "mean_absolute_difference_as_percent_of_the_mean_size": 150.0, "mean_absolute_difference_in_changes_between_members_as_percent_of_their_mean_size": 116.7}}}, {"quantity": "the adsorption energy, in eV", "methods_and_checks": ["Plane-wave PAW DFT on slabs in the DFT code, with no zero-point terms. A learned potential proposed the structures, r²SCAN+rVV10 converged them, and any other method is a single point on those. This sort of step missed our check against measurements. Against the measured activation energy of acetylene's sticking on Si(001), with zero-point terms added and the lowest of our mechanisms, r²SCAN+rVV10 was 0.50 eV too low (311% of its size). On the same structures the error was 0.48 eV (302%) in HSE06-D3(BJ), 0.41 eV (255%) in rev-vdW-DF2, 0.01 eV (6%) in RPBE. An apparent activation energy of sticking is only a rough measure of the saddle's energy from the gas. RPBE has no dispersion term, so can put a state that dispersion binds, as it does a large adsorbed molecule, far too high. The methods' agreement is therefore also counted without it."], "members": [{"member": "at neighbouring atoms of two dimers in one row (bare Ge and bare Ge)", "r²SCAN+rVV10": -0.74, "HSE06-D3(BJ)": -0.73, "rev-vdW-DF2": -0.57, "RPBE": -0.06}, {"member": "at the two atoms of one dimer (bare Ge and bare Ge)", "r²SCAN+rVV10": -0.74, "HSE06-D3(BJ)": -0.73, "rev-vdW-DF2": -0.58, "RPBE": -0.06}], "agreement": {"margin": 0.03, "all methods but RPBE": {"on_each_member's_sign": {"agree": 2, "disagree": 0}, "on_each_pair's_order": {"agree": 0, "disagree": 0, "too_close_to_tell": 1}}, "all methods": {"on_each_member's_sign": {"agree": 2, "disagree": 0}, "on_each_pair's_order": {"agree": 0, "disagree": 0, "too_close_to_tell": 1}}, "HSE06-D3(BJ) against r²SCAN+rVV10": {"on_each_member's_sign": {"agree": 2, "disagree": 0}, "on_each_pair's_order": {"agree": 0, "disagree": 0, "too_close_to_tell": 1}, "mean_difference": 0.01, "mean_absolute_difference_as_percent_of_the_mean_size": 1.4, "mean_absolute_difference_in_changes_between_members_as_percent_of_their_mean_size": null}, "rev-vdW-DF2 against r²SCAN+rVV10": {"on_each_member's_sign": {"agree": 2, "disagree": 0}, "on_each_pair's_order": {"agree": 0, "disagree": 0, "too_close_to_tell": 1}, "mean_difference": 0.165, "mean_absolute_difference_as_percent_of_the_mean_size": 22.3, "mean_absolute_difference_in_changes_between_members_as_percent_of_their_mean_size": null}, "RPBE against r²SCAN+rVV10": {"on_each_member's_sign": {"agree": 2, "disagree": 0}, "on_each_pair's_order": {"agree": 0, "disagree": 0, "too_close_to_tell": 1}, "mean_difference": 0.68, "mean_absolute_difference_as_percent_of_the_mean_size": 91.9, "mean_absolute_difference_in_changes_between_members_as_percent_of_their_mean_size": null}}}, {"quantity": "the reaction energy, in eV", "methods_and_checks": ["Plane-wave PAW DFT on slabs in the DFT code, with no zero-point terms. A learned potential proposed the structures, r²SCAN+rVV10 converged them, and any other method is a single point on those. This sort of step missed our check against measurements. Against the measured activation energy of acetylene's sticking on Si(001), with zero-point terms added and the lowest of our mechanisms, r²SCAN+rVV10 was 0.50 eV too low (311% of its size). On the same structures the error was 0.48 eV (302%) in HSE06-D3(BJ), 0.41 eV (255%) in rev-vdW-DF2, 0.01 eV (6%) in RPBE. An apparent activation energy of sticking is only a rough measure of the saddle's energy from the gas. RPBE has no dispersion term, so can put a state that dispersion binds, as it does a large adsorbed molecule, far too high. The methods' agreement is therefore also counted without it."], "members": [{"member": "at neighbouring atoms of two dimers in one row (bare Ge and bare Ge)", "r²SCAN+rVV10": -1.2, "HSE06-D3(BJ)": -1.16, "rev-vdW-DF2": -0.88, "RPBE": -0.38}, {"member": "at the two atoms of one dimer (bare Ge and bare Ge)", "r²SCAN+rVV10": -1.42, "HSE06-D3(BJ)": -1.43, "rev-vdW-DF2": -1.03, "RPBE": -0.55}], "agreement": {"margin": 0.03, "all methods but RPBE": {"on_each_member's_sign": {"agree": 2, "disagree": 0}, "on_each_pair's_order": {"agree": 1, "disagree": 0}}, "all methods": {"on_each_member's_sign": {"agree": 2, "disagree": 0}, "on_each_pair's_order": {"agree": 1, "disagree": 0}}, "HSE06-D3(BJ) against r²SCAN+rVV10": {"on_each_member's_sign": {"agree": 2, "disagree": 0}, "on_each_pair's_order": {"agree": 1, "disagree": 0}, "mean_difference": 0.015, "mean_absolute_difference_as_percent_of_the_mean_size": 1.9, "mean_absolute_difference_in_changes_between_members_as_percent_of_their_mean_size": 22.7}, "rev-vdW-DF2 against r²SCAN+rVV10": {"on_each_member's_sign": {"agree": 2, "disagree": 0}, "on_each_pair's_order": {"agree": 1, "disagree": 0}, "mean_difference": 0.355, "mean_absolute_difference_as_percent_of_the_mean_size": 27.1, "mean_absolute_difference_in_changes_between_members_as_percent_of_their_mean_size": 31.8}, "RPBE against r²SCAN+rVV10": {"on_each_member's_sign": {"agree": 2, "disagree": 0}, "on_each_pair's_order": {"agree": 1, "disagree": 0}, "mean_difference": 0.845, "mean_absolute_difference_as_percent_of_the_mean_size": 64.5, "mean_absolute_difference_in_changes_between_members_as_percent_of_their_mean_size": 22.7}}}]}